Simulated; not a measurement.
{"formula": "InSbO4", "space_group": "P2_1/c", "property": "point defect", "of": {"defect": "Ni on In's site"}, "method": {"name": "r²SCAN supercell at one k-point, searched from several starting structures in PBEsol, corrected for its size, and set against HSE06's band edges", "program": "VASP 6.6.1, with our DFT code for the band edges and the permittivity, and pydefect 0.10.1 for the correction", "known_error": "Twenty-nine levels of Ti to Cu, nearly all in tetrahedral semiconductors, were 0.2 eV from measured ones on average, but both in gaps of over 3.5 eV were 0.8 too high; formation energies were 0.5 eV off for Schottky and Frenkel pairs, nearly all in halides, and a like calculation of neutral oxygen vacancies was 0.8 eV off."}, "notes": ["Charges from +1 to −3 were calculated, in a supercell of 72 atoms whose images lie 9.6 Å apart. There, at one mean-value k-point, away from Γ, VASP relaxed 25 defect structures with PBEsol, and then, with r²SCAN, the best at each charge that the defect held. A relaxation stops, often at its first step in the second functional, once it is predicted to gain under 4 meV more in the first or 8 meV in the second, and that gain is counted. One that runs out of steps may have up to 50 meV left. The size correction (after Kumagai and Oba) uses a static permittivity of 9.8 to 13.0 by axis.", "Where Ni has a partly filled d or f shell, its levels are less sure, since r²SCAN misplaces such a shell.", "O₂ is taken as no richer than at 1000 K and 1 bar, and all else is at 0 K.", "The remaining notes are on the crystal's structure and ground state.", "The gap of an oxide of Zn, Cd, In or tetravalent Sn in r²SCAN is often half the real one."], "caution": "Some of these results are doubtful; see the notes after them.", "values": {"host_band_gap_eV": 2.74, "stable_charges": [1, 0, -1], "transition_levels": [{"charges": "+1/0", "above_valence_band_eV": 0.96, "below_conduction_band_eV": 1.77}, {"charges": "0/-1", "above_valence_band_eV": 1.8, "below_conduction_band_eV": 0.93}], "formation_energy_with_fermi_level_at_valence_band_top_eV": {"+1": 0.28, "0": 1.25, "-1": 3.05}, "formation_energy_with_fermi_level_in_mid_gap_eV": 1.25, "growth_for_these_energies": {"favours_the_defect": "most", "chemical_potentials_from_elements_at_0_K_eV": {"Ni": -1.21, "In": -3.01}, "in_equilibrium_with": ["O₂ gas at 1000 K and 1 bar", "solid NiSb₂O₆ from the Materials Project", "solid Ni₂InSbO₆ from the Materials Project"]}, "unpaired_electrons": {"+1": 0, "0": 1, "-1": 2}, "capture_of_a_carrier": {"charge_before": 1, "captures": "electron", "zero_phonon_line_eV": 1.77, "relaxation_energy_eV": 0.83, "mean_phonon_energy_meV": 66, "huang_rhys_factor": 12.6, "classical_barrier_to_nonradiative_capture_eV": 0.27, "emission_peak_if_radiative_eV": 0.95, "emission_width_at_300_K_eV": 0.59}}, "structure": {"cell": {"a": 5.754, "b": 4.802, "c": 5.691, "beta": 111.22}, "sites": [["In", "2a", 0, 0, 0], ["Sb", "2d", 0.5, 0, 0.5], ["O", "4e", 0.1712, 0.1714, 0.3686], ["O", "4e", 0.3631, 0.7141, 0.6737]], "relaxed_in": "r²SCAN", "starting_structure": "a calculated one from the Alexandria database"}, "ground_state": {"method": "r²SCAN", "program": "our DFT code", "energy_above_hull_meV_per_atom": 0, "magnetic_order": "none"}, "notes_on_the_results": {"notes": ["Aligned by the mean electrostatic potential, HSE06's valence-band top lies 0.88 eV below r²SCAN's, and its conduction-band bottom 0.23 eV above r²SCAN's, whose gap is 1.62 eV with the supercell's settings. These values leave out spin–orbit coupling, which hardly changes the ground state's gap. Unless it is said below, a deep level stays put while those edges move, so its depth changes by that edge's shift.", "At a charge of −1, with two unpaired electrons and 86% of the atoms' spin on one Ni, it has 6 O at 2.06 to 2.17 Å, where In had 6 O at 2.13 to 2.21 Å. At a charge of 0, with one unpaired electron and 78% of the atoms' spin on one Ni, it has 6 O at 1.92 to 2.14 Å, where In had 6 O at 2.13 to 2.21 Å. At a charge of +1, it has 6 O at 1.92 to 1.99 Å, where In had 6 O at 2.13 to 2.21 Å.", "At a charge of +1 the defect can capture an electron from the conduction-band bottom, which frees 1.77 eV. The atoms then move, by 1.7 amu^½ Å in mass-weighted distance, and give 0.83 eV to phonons, so the emission peaks at 0.95 eV. Of that relaxation, 0.29 eV is the correction for the cell's size, mostly for the ions' polarisation beyond it. The motion and its forces are only those within the cell. By the forces that set off that motion, the phonons' mean energy is 66 meV, and so the Huang–Rhys factor is 13. That makes the band 0.55 eV wide at half its height in the cold, and 0.59 eV at 300 K. The two states' parabolas cross 0.27 eV up, which is the classical barrier to capture without light. Any error in HSE06's gap passes into these energies. Stiff modes rule the phonons' mean energy, so the Huang–Rhys factor is a lower bound. This isn't the light of a transition within Ni's own d or f shells, which wasn't calculated. In our tests in GaN, this method's emission peaks were 0.15 to 0.9 eV too low.", "Only the nearest neighbours are listed, so longer bonds may be left out. HSE06 often makes so wide a gap too narrow, by a few tenths of an eV or, in the widest, by over 2 eV, so levels may lie further from one edge or both than is given, and one just inside the true gap may be missed. The edges' error also passes into the formation energies of charged states, and of those with a shallow or localised carrier."]}, "run_times": {"this_property": ["Our DFT code, r²SCAN single point (12 atoms, 64 k-points): 11 s on 4 vCPUs (AMD EPYC).", "Our DFT code, HSE06 single point (12 atoms, 64 k-points): 28 s on 16 vCPUs (AMD EPYC).", "Our DFT code, r²SCAN single point with band energies (12 atoms, 126 k-points, bands at 4 k-points): 13 s on 4 vCPUs (AMD EPYC).", "Our DFT code, r²SCAN DFPT Γ-point phonons, permittivity and Born charges with their ground state (12 atoms, 96 k-points, further k-points of its own for the field's response): 83 s on 16 vCPUs (AMD EPYC).", "pydefect, finite-size charge corrections, 25 runs: 1 to 2 s each on 4 vCPUs, summing to 48 s.", "Its runs, timed or not, include those on the perfect crystal, and any on an element, but not those behind its hull of competing phases."]}}